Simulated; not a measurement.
{"formula": "Ag5BiSe4", "space_group": "C2/m", "property": "band gap", "method": {"name": "HSE06, without phonons or spin–orbit coupling, but for the values that name the coupling", "program": "dft", "known_error": "In our tests on 80 compounds of Cu or Ag, HSE06 missed the measured gap by 0.35 eV on average, and was usually too narrow."}, "notes": ["HSE06's band edges were sought on its k-mesh, at points where the ground state's bands lie at or near their edges, and where its own levels pointed to a narrower gap. So a place that symmetry doesn't fix is usually taken from those bands, and is only rough.", "The change that spin–orbit coupling makes to the gap is from HSE06 made self-consistent with it.", "Coordinates of k are in the reciprocal axes of the conventional cell."], "caution": "Some of these results are doubtful; see the notes after them.", "values": {"band_gap_eV": 0.39, "gap_type": "indirect", "valence_top_at": "near k = (0, 0.21, 0.49)", "conduction_bottom_at": "near k = (0, 0.2, 0)", "least_direct_gap_eV": 0.88, "least_direct_gap_at": "near k = (0.09, 0, −0.25)", "band_gap_with_spin_orbit_eV": 0.31, "least_direct_gap_with_spin_orbit_eV": 0.82}, "structure": {"cell": {"a": 17.006, "b": 4.129, "c": 6.738, "beta": 103.32}, "sites": [["Ag", "2a", 0, 0, 0], ["Ag", "4i", 0.2994, 0, 0.8286], ["Ag", "4i", 0.3055, 0, 0.3998], ["Bi", "2c", 0, 0, 0.5], ["Se", "4i", 0.1494, 0, 0.8349], ["Se", "4i", 0.4367, 0, 0.7331]], "relaxed_in": "r²SCAN", "starting_structure": "a calculated one from the Alexandria database"}, "ground_state": {"method": "r²SCAN", "program": "dft", "energy_above_hull_meV_per_atom": 68, "band_gap_eV": 0.1, "band_gap_with_spin_orbit_eV": 0.0, "magnetic_order": "none"}, "notes_on_the_results": {"notes": ["In so narrow a gap the coupling may have inverted the bands, which this calculation doesn't check.", "The remaining notes are on the crystal's structure and ground state.", "The crystal's relaxation moved far from the starting structure."]}, "run_times": {"this_property": ["HSE06 single point with band energies, 10 runs (10 atoms): from 21 s (36 k-points, bands at 11 k-points) to 47 s (80 k-points, bands at 9 k-points) on 16 vCPUs, summing to 4.7 min.", "HSE06 single point, 3 runs (10 atoms): from 16 s (36 k-points) to 26 s (80 k-points) on 16 vCPUs, summing to 61 s.", "HSE06+SOC single point with band energies, 3 runs (10 atoms, 48 k-points): from 93 s (bands at 10 k-points) to 4.9 min (bands at 3 k-points) on 32 vCPUs, summing to 8.3 min.", "Together these used 6.0 vCPU-hours."]}}